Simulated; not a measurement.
{"formula": "C2H6ONCl", "space_group": "P2_1/m", "property": "spin–orbit splittings at the band edges", "method": {"name": "r²SCAN with spin–orbit coupling", "program": "dft", "known_error": "In our tests on 11 semiconductors with no atom heavier than tellurium, r²SCAN's split-off energies were typically 5% under the measured ones (in Carrier and Wei, arXiv:cond-mat/0403409), while its gaps are usually too narrow, and its spin splittings have had only one test against measurement (Sakano et al., arXiv:1205.3005)."}, "notes": ["The bands, and so the gap, were made self-consistent with spin–orbit coupling, with no atom moved.", "The crystal has an inversion, which with time reversal keeps every level twofold, so no band's spins are split.", "Coordinates of k are in the reciprocal axes of the conventional cell.", "The remaining notes are on the crystal's structure and ground state.", "In a crystal of molecules, the gap in r²SCAN+rVV10 was typically 35 to 45% narrower than by G₀W₀ in our tests."], "caution": "Some of these results are doubtful; see the notes after them.", "values": {"r²SCAN_gap_without_the_coupling_eV": 4.74, "r²SCAN_gap_with_the_coupling_eV": 4.73, "valence_top_at": "zone-boundary point k = (0, 0, 0.5)", "conduction_bottom_at": "near k = (0, 0.29, 0)", "valence_spin_splitting_meV": 0, "valence_spin_splitting_coefficient_α_eV_Å": 0, "conduction_spin_splitting_meV": 0, "conduction_spin_splitting_coefficient_α_eV_Å": 0}, "structure": {"cell": {"a": 5.818, "b": 6.069, "c": 6.217, "beta": 103.84}, "sites": [["C", "2e", 0.1467, 0.25, 0.0353], ["C", "2e", 0.3176, 0.25, 0.8938], ["H", "2e", 0.0871, 0.25, 0.3403], ["H", "2e", 0.3892, 0.25, 0.3285], ["H", "2e", 0.4989, 0.25, 0.9934], ["H", "2e", 0.8783, 0.25, 0.7792], ["H", "4f", 0.2866, 0.1048, 0.7859], ["O", "2e", 0.9197, 0.25, 0.9483], ["N", "2e", 0.2131, 0.25, 0.2495], ["Cl", "2e", 0.7665, 0.25, 0.4701]], "relaxed_in": "r²SCAN+rVV10", "starting_structure": "a measured one from the Crystallography Open Database"}, "ground_state": {"method": "r²SCAN+rVV10", "program": "dft", "energy_above_hull_meV_per_atom": 119, "magnetic_order": "none"}, "notes_on_the_results": {"notes": ["Without the coupling, the valence edge at the zone-boundary point k = (0, 0, 0.5) has three levels within 279 meV. With it, the second pair of levels there lies 281 meV lower than the first, and the third 281 meV lower. The closest fit to one threefold level has a split-off energy of under 1 meV. That doesn't count as a value, since the fit misses one of the levels by 5.1 meV.", "Without the coupling, the conduction edge isn't a threefold level that lies clear of the other bands, so it gets no split-off energy.", "The remaining notes are on the crystal's structure and ground state.", "Its volume ends 7% smaller and its cell's b ends 6% shorter than in the measured structure from which it began. The calculation leaves out thermal and zero-point expansion."]}, "run_times": {"this_property": ["r²SCAN single point (22 atoms, 40 k-points): 7 s on 4 vCPUs (AMD EPYC).", "r²SCAN single point (22 atoms, 180 k-points): 6 s on 16 vCPUs (AMD EPYC).", "r²SCAN single point with band energies, 2 runs (22 atoms, 40 k-points): 5 s (bands at 125 k-points) and 5 s (bands at 54 k-points) on 16 vCPUs (AMD EPYC).", "r²SCAN+SOC single point with band energies (22 atoms, 40 k-points, with a search for the band edges over many further k-points): 7 s on 16 vCPUs (AMD EPYC).", "Together these used 6.6 vCPU-minutes."]}}